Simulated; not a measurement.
{"formula": "SrAuSi3", "space_group": "I4mm", "property": "relaxed structure and ground state", "method": {"name": "vdW-DF2", "program": "VASP 6.6.1", "in_general": "The crystal is relaxed with density functional theory in VASP, a plane-wave PAW code, using vdW-DF2, a nonlocal van der Waals functional, with spin. DFT starts from a learned potential's guess (PET-MAD or PET-OMat) where that lies near the starting structure, and from the starting structure too where the guess goes far. A few collinear magnetic orders are tried wherever a moment survives, and the relaxation keeps the starting symmetry unless such an order lowers it. All this is at 0 K, for perfectly ordered crystals, without zero-point energy, spin–orbit coupling or a Hubbard U. VASP gives the energies, forces and stresses, and our own optimiser moves the atoms and the cell, with the stress corrected for the finite cutoff."}, "values": {"volume_Å3_per_atom": 21.64, "density_g_per_cm3": 5.66, "formation_energy_eV_per_atom": -0.172, "band_gap_eV": 0.0, "magnetic_order": "none"}, "structure": {"cell": {"a": 4.599, "c": 10.231}, "sites": [["Sr", "2a", 0, 0, 0], ["Au", "2a", 0, 0, 0.3725], ["Si", "2a", 0, 0, 0.6281], ["Si", "4b", 0, 0.5, 0.2453]], "relaxed_in": "vdW-DF2", "starting_structure": "a calculated one from the Materials Project", "before_relaxation": {"space_group": "I4mm", "cell": {"a": 4.428, "c": 9.91}, "sites": [["Sr", "2a", 0, 0, 0], ["Au", "2a", 0, 0, 0.3658], ["Si", "2a", 0, 0, 0.6205], ["Si", "4b", 0, 0.5, 0.2432]]}}, "notes_on_the_results": {"notes": ["Relaxed SrAuSi₃: space group I4mm, 5 atoms in the primitive cell, 21.64 Å³ per atom, 5.66 g/cm³", "Neighbours: Sr has 12 Si (4 at 3.40, 4 at 3.48 and 4 at 3.51 Å) and 4 Au at 3.50 Å [1 more Si at 3.80 Å]. Au has 5 Si (1 at 2.61 and 4 at 2.64 Å) and 4 Sr at 3.50 Å. Si1 has 4 Si at 2.59 Å, 1 Au at 2.61 Å and 4 Sr at 3.51 Å [1 more Sr at 3.80 Å]. Si2 has 2 Si at 2.59 Å, 2 Au at 2.64 Å and 4 Sr (2 at 3.40 and 2 at 3.48 Å) [4 more Si at 3.25 Å].", "Formation energy: −0.172 eV per atom, from fcc Sr (space group Fm-3m), fcc Au (space group Fm-3m) and Si (space group Fd-3m).", "Magnetism: no moments survive from a start with parallel spins.", "Band gap (vdW-DF2): none, so it is a metal. The density of states at the Fermi level, averaged over about 0.1 eV, is 0.30 per eV per atom."]}, "run_times": {"this_calculation": ["VASP, vdW-DF2 single point, 2 runs (5 atoms): 30 s (75 k-points, spin-polarised, light settings) and 38 s (400 k-points) on 16 vCPUs (Intel Xeon).", "The learned potential PET-OMat, finite-difference Hessian to precondition DFT's relaxation, 2 runs (5 atoms): 10 to 13 s each on 4 vCPUs (AMD EPYC).", "VASP, vdW-DF2 relaxation, 2 runs (5 atoms): 77 s (200 k-points, 4 steps) and 2.0 min (400 k-points, 3 steps) on 16 vCPUs.", "VASP, vdW-DF2 single point with band energies (5 atoms, 400 k-points, bands at 111 k-points): 67 s on 16 vCPUs (AMD EPYC).", "Together these used 90 vCPU-minutes."]}}